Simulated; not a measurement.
{"material": "amorphous SiO₂/largely crystalline HfO₂ with an oxide layer of 75% Na and 25% Tb", "family": "dipole layers between amorphous silica and largely crystalline hafnia", "design": {"dopant": "Na", "codopant": "Tb", "share": 25}, "added_cations_1e14_per_cm2": {"Na": 5.44, "Tb": 1.81}, "method": "Learned potentials made this structure. NEP89 quenched the two films, and PET-MAD relaxed them, and then, with every mass set to 25 u, melted the middle of the stack at 5000 K, held it at 3200 K for 4.5 ps, cooled it to 1400 K in 9 ps and then to 100 K, and relaxed it. r²SCAN in our DFT code at 500 eV (PAW, Γ point, dipole correction) then relaxed it for up to 12 steps, towards 0.12 eV/Å. Atoms tagged 0 stayed where the potentials put them, and those tagged 2 moved as one body. The undoped stacks' and crystalline oxides' values were calculated beforehand in our DFT code, with the same PAW files. A threshold shift is the vacuum step of a blank, which is the same stack with a layer of HfO₂, less this stack's. The learned potential is poor for open 4f shells, so it melted Y in place of Tb, and only the DFT relaxation tells the two apart. There Tb is trivalent, with its 4f electrons held in the core, so their levels are left out of the gap.", "check_against_measurements": "This method missed its check: for six elements, differences between mean shifts were 0.32 V off, where 0.25 was allowed and predicting no change gives 0.44. That supports a large change's direction, and not its size. The other quantities are unchecked. No measured shift was compared for Na. No measured shift was compared for Tb.", "limits": "There is no silicon channel, gate metal or fixed charge, and the layer was put at the interface by hand. The potentials have no explicit long-range electrostatics. PET-MAD's energies favour large dipoles more than r²SCAN's do, so it probably exaggerates differences between layers. The slab's free faces can set its gap. The melt's height is fixed by an assumed volume for each oxide, which the added thickness mostly repeats.", "note": "This is one small glass. Its step scatters from glass to glass by 0.6 to 1.2 V, depending on the layer, so only the mean of many is a prediction. A state's shares are as our DFT code divides it among the atoms, and another division would give other shares.", "caution": "Some of these results are doubtful; see the notes after them.", "zero_of_the_shifts": "The blank only adds HfO₂ to HfO₂, which should shift nothing, yet its vacuum step lies 0.26 ± 0.05 V from that of the stack with no layer, for an unknown cause. So the zero of these shifts is unsure by about that much, and those from the blank were mostly more negative than the measured ones.", "threshold_shift_of_all_cells_V": {"mean": -1.317, "standard_error": 0.083, "cells": 126, "mean_from_the_stack_with_no_layer": -1.059}, "r2SCAN": {"vacuum_step_hafnia_less_silica_eV": 0.489, "slab_gap_eV": 3.43, "highest_filled_state_shares": {"Si": 0.0, "O": 0.95, "Hf": 0.05, "Na": 0.0, "Tb": 0.0}, "lowest_empty_state_shares": {"Si": 0.24, "O": 0.66, "Hf": 0.0, "Na": 0.09, "Tb": 0.01}, "threshold_shift_V": -2.094, "largest_force_left_eV_per_angstrom": 0.113, "dopants": {"Na": {"effective_coordination_number": 3.68, "oxygen_bond_angstrom": 2.349, "share_of_its_oxygens_on_Si": 0.75, "share_of_its_oxygens_on_Hf": 0.45}, "Tb": {"effective_coordination_number": 4.96, "oxygen_bond_angstrom": 2.251, "share_of_its_oxygens_on_Si": 0.7, "share_of_its_oxygens_on_Hf": 0.5}}, "Si_O_Si_bridges": 40, "oxygens_on_one_Si": 16, "O_O_bonds": 0}, "structure_from_the_learned_potentials": {"cell_angstrom": [10.5, 10.5, 29.0], "elements": "Si Si O O Si O O Si O Si Si Si O O O O Si Si O O O O Si O O O O O Si O Si O O O O O Si O Si O Si O O O O O O O O O Si O Si Si Si Si O Si O O O O O Si Si O O O O O O Si O Hf O Hf O O O O O O O O O Hf O Hf Hf O O O O O O Hf Hf O Hf Hf O O O O O O Hf Hf O Hf Hf Hf O O Hf O Hf O O Hf O Hf O O Hf Hf O Hf O O O O O O Hf O O O O Hf O Hf O O O O Na Tb Na O Na Na O O O Tb Na Na", "tags": "01100001000110100010110101011010010101101011100000010111000111101101010122212111112121121221121211112112222111212221222222221211222111221122111111111111111111", "positions_angstrom": [[4.136, 7.156, 6.628], [6.474, 9.03, 15.478], [8.39, 1.951, 11.177], [8.192, 3.64, 8.947], [0.783, 10.255, 6.28], [3.46, 0.611, 9.312], [5.888, 6.121, 8.847], [3.533, 9.151, 13.063], [10.328, 5.417, 8.225], [1.398, 2.364, 6.774], [1.23, 7.497, 6.199], [4.29, 4.882, 15.744], [7.065, 7.695, 16.238], [1.045, 3.868, 6.35], [3.626, 5.259, 11.18], [9.166, 0.664, 9.145], [3.33, 0.616, 7.705], [4.938, 7.411, 9.244], [6.61, 10.413, 16.326], [4.761, 0.127, 7.166], [4.742, 9.196, 17.897], [1.116, 7.251, 15.893], [5.347, 4.935, 7.825], [2.993, 10.142, 11.808], [4.253, 4.158, 8.734], [1.436, 5.666, 18.118], [7.31, 9.97, 7.381], [1.734, 5.998, 9.638], [0.175, 8.635, 11.145], [4.71, 5.647, 6.509], [8.656, 3.432, 10.494], [0.608, 2.029, 8.155], [0.932, 1.259, 5.645], [1.384, 9.185, 10.137], [3.703, 7.352, 8.187], [8.029, 4.308, 14.551], [5.804, 9.42, 7.45], [2.237, 3.396, 9.812], [0.523, 6.07, 16.822], [8.168, 1.87, 7.0], [0.897, 2.549, 9.707], [9.794, 10.191, 6.877], [3.466, 7.518, 12.767], [7.22, 10.23, 11.395], [5.732, 5.862, 12.646], [0.265, 6.257, 5.756], [1.03, 7.616, 7.829], [5.348, 8.243, 6.382], [2.071, 10.156, 7.299], [5.714, 8.797, 8.953], [7.937, 3.423, 7.373], [10.278, 3.46, 10.391], [8.584, 0.428, 7.624], [2.249, 0.029, 10.435], [2.924, 4.837, 9.757], [4.436, 6.452, 11.981], [6.418, 3.913, 7.196], [10.377, 4.962, 6.663], [2.784, 7.264, 5.772], [4.829, 7.544, 10.801], [0.484, 7.933, 12.502], [7.924, 4.445, 11.446], [3.57, 6.226, 15.216], [0.256, 6.779, 8.994], [6.553, 10.413, 12.977], [2.632, 9.313, 14.39], [2.973, 2.084, 7.075], [9.877, 7.554, 10.076], [0.846, 8.879, 5.429], [0.44, 4.592, 16.092], [8.918, 4.305, 6.418], [8.61, 0.419, 10.737], [3.713, 0.466, 23.507], [10.333, 7.463, 22.043], [6.199, 2.214, 21.743], [8.955, 5.652, 19.458], [6.196, 5.713, 21.75], [4.847, 7.368, 19.915], [9.985, 9.622, 17.728], [7.626, 3.83, 19.943], [4.916, 8.638, 15.325], [3.254, 3.992, 16.62], [0.948, 9.212, 21.751], [9.695, 7.474, 19.901], [0.945, 5.714, 21.756], [3.138, 8.078, 16.134], [10.483, 2.144, 17.752], [2.42, 2.214, 23.135], [6.143, 0.178, 18.261], [8.961, 3.962, 23.512], [8.922, 2.219, 21.548], [7.274, 9.381, 14.047], [7.81, 0.776, 19.135], [3.675, 2.221, 21.551], [7.102, 8.814, 18.805], [10.332, 3.964, 22.04], [3.638, 2.104, 19.408], [2.4, 3.768, 19.401], [1.543, 3.577, 17.58], [9.004, 2.415, 19.294], [6.198, 9.213, 21.748], [2.228, 9.306, 17.581], [10.179, 4.068, 19.804], [3.673, 9.212, 21.554], [3.711, 3.963, 23.51], [8.919, 5.713, 21.555], [2.419, 5.712, 23.14], [3.348, 9.094, 19.45], [4.876, 0.381, 19.911], [8.953, 9.338, 19.355], [2.418, 9.212, 23.138], [1.006, 0.356, 18.232], [8.961, 0.466, 23.502], [8.96, 7.464, 23.513], [7.668, 9.212, 23.136], [10.195, 0.533, 19.901], [10.336, 0.464, 22.035], [6.52, 3.962, 23.561], [3.67, 5.713, 21.553], [7.67, 2.214, 23.132], [3.71, 7.463, 23.508], [5.086, 0.464, 22.037], [6.522, 0.466, 23.561], [1.27, 3.962, 23.567], [3.046, 5.908, 19.476], [7.668, 5.712, 23.138], [7.124, 5.947, 18.614], [6.285, 3.922, 18.48], [1.273, 0.465, 23.561], [1.27, 7.466, 23.571], [6.52, 7.464, 23.564], [5.317, 2.121, 18.034], [2.354, 0.371, 19.755], [3.776, 6.848, 17.761], [5.082, 3.963, 22.036], [8.922, 9.21, 21.553], [4.818, 3.999, 19.864], [2.172, 7.556, 19.943], [0.948, 2.215, 21.748], [5.082, 7.461, 22.037], [8.052, 3.465, 17.521], [5.782, 7.384, 18.065], [9.518, 6.255, 17.443], [4.898, 3.885, 14.633], [9.699, 9.928, 11.388], [2.53, 1.735, 17.638], [1.658, 6.338, 13.713], [6.564, 3.754, 13.198], [5.131, 10.202, 10.602], [1.2, 1.232, 10.597], [9.271, 2.794, 15.723], [0.217, 8.92, 14.548], [6.467, 1.454, 13.325], [5.077, 9.694, 12.851], [5.604, 5.198, 16.812], [7.818, 5.532, 16.186], [4.325, 1.919, 15.846], [7.553, 6.592, 11.362]]}, "structure_after_r2SCAN": {"cell_angstrom": [10.5, 10.5, 29.0], "elements": "Si Si O O Si O O Si O Si Si Si O O O O Si Si O O O O Si O O O O O Si O Si O O O O O Si O Si O Si O O O O O O O O O Si O Si Si Si Si O Si O O O O O Si Si O O O O O O Si O Hf O Hf O O O O O O O O O Hf O Hf Hf O O O O O O Hf Hf O Hf Hf O O O O O O Hf Hf O Hf Hf Hf O O Hf O Hf O O Hf O Hf O O Hf Hf O Hf O O O O O O Hf O O O O Hf O Hf O O O O Na Tb Na O Na Na O O O Tb Na Na", "tags": "01100001000110100010110101011010010101101011100000010111000111101101010122212111112121121221121211112112222111212221222222221211222111221122111111111111111111", "positions_angstrom": [[4.136, 7.156, 6.628], [6.857, 9.374, 15.461], [8.552, 2.018, 11.188], [8.192, 3.64, 8.947], [0.783, 10.255, 6.28], [3.46, 0.611, 9.312], [5.888, 6.121, 8.847], [3.694, 9.229, 13.029], [10.328, 5.417, 8.225], [1.398, 2.364, 6.774], [1.23, 7.497, 6.199], [4.76, 5.192, 15.833], [7.464, 8.015, 16.154], [1.045, 3.868, 6.35], [3.659, 5.29, 11.202], [9.166, 0.664, 9.145], [3.33, 0.616, 7.705], [4.938, 7.411, 9.244], [7.154, 10.743, 16.28], [4.761, 0.127, 7.166], [5.346, 9.574, 17.948], [1.574, 7.578, 15.923], [5.347, 4.935, 7.825], [3.078, 10.205, 11.801], [4.253, 4.158, 8.734], [1.944, 6.054, 18.163], [7.31, 9.97, 7.381], [1.753, 5.974, 9.616], [0.224, 8.656, 11.185], [4.71, 5.647, 6.509], [8.739, 3.497, 10.476], [0.608, 2.029, 8.155], [0.932, 1.259, 5.645], [1.437, 9.189, 10.174], [3.703, 7.352, 8.187], [8.383, 4.596, 14.45], [5.804, 9.42, 7.45], [2.302, 3.373, 9.85], [1.017, 6.406, 16.872], [8.168, 1.87, 7.0], [0.944, 2.559, 9.705], [9.794, 10.191, 6.877], [3.57, 7.583, 12.804], [7.268, 10.354, 11.309], [5.836, 5.929, 12.571], [0.265, 6.257, 5.756], [1.03, 7.616, 7.829], [5.348, 8.243, 6.382], [2.071, 10.156, 7.299], [5.714, 8.797, 8.953], [7.937, 3.423, 7.373], [10.353, 3.536, 10.324], [8.584, 0.428, 7.624], [2.283, 0.044, 10.455], [2.951, 4.836, 9.79], [4.5, 6.5, 11.976], [6.418, 3.913, 7.196], [10.377, 4.962, 6.663], [2.784, 7.264, 5.772], [4.758, 7.588, 10.775], [0.525, 7.988, 12.563], [8.071, 4.558, 11.414], [4.067, 6.527, 15.257], [0.256, 6.779, 8.994], [6.636, 10.548, 12.894], [2.894, 9.488, 14.383], [2.973, 2.084, 7.075], [9.939, 7.558, 10.116], [0.846, 8.879, 5.429], [0.969, 4.94, 16.115], [8.918, 4.305, 6.418], [8.685, 0.478, 10.735], [4.336, 0.829, 23.491], [10.956, 7.827, 22.027], [6.822, 2.578, 21.727], [9.5, 6.002, 19.448], [6.82, 6.076, 21.734], [5.444, 7.725, 19.916], [10.56, 9.977, 17.698], [8.206, 4.175, 19.914], [5.272, 9.104, 15.352], [3.757, 4.402, 16.815], [1.571, 9.575, 21.735], [10.271, 7.822, 19.872], [1.568, 6.078, 21.74], [3.577, 8.364, 16.153], [11.005, 2.468, 17.74], [3.043, 2.578, 23.119], [6.733, 0.541, 18.239], [9.584, 4.326, 23.496], [9.545, 2.582, 21.532], [7.502, 9.631, 13.938], [8.402, 1.123, 19.12], [4.298, 2.584, 21.535], [7.711, 9.166, 18.752], [10.956, 4.327, 22.024], [4.218, 2.466, 19.405], [2.953, 4.123, 19.477], [2.017, 3.94, 17.708], [9.572, 2.754, 19.297], [6.821, 9.576, 21.732], [2.804, 9.646, 17.599], [10.772, 4.424, 19.716], [4.296, 9.575, 21.538], [4.334, 4.327, 23.494], [9.542, 6.076, 21.539], [3.042, 6.076, 23.124], [3.943, 9.452, 19.463], [5.49, 0.771, 19.902], [9.546, 9.68, 19.337], [3.042, 9.576, 23.122], [1.584, 0.701, 18.233], [9.584, 0.83, 23.486], [9.583, 7.827, 23.497], [8.291, 9.575, 23.12], [10.796, 0.876, 19.888], [10.959, 0.827, 22.019], [7.143, 4.326, 23.545], [4.293, 6.076, 21.537], [8.293, 2.578, 23.116], [4.333, 7.826, 23.492], [5.709, 0.828, 22.021], [7.146, 0.829, 23.545], [1.893, 4.325, 23.551], [3.623, 6.255, 19.488], [8.291, 6.076, 23.122], [7.668, 6.291, 18.595], [6.84, 4.263, 18.456], [1.896, 0.828, 23.545], [1.893, 7.829, 23.555], [7.143, 7.828, 23.548], [5.874, 2.467, 17.999], [2.952, 0.733, 19.75], [4.337, 7.225, 17.769], [5.705, 4.327, 22.02], [9.545, 9.573, 21.537], [5.397, 4.359, 19.847], [2.78, 7.91, 19.965], [1.571, 2.579, 21.732], [5.706, 7.825, 22.021], [8.591, 3.849, 17.464], [6.354, 7.754, 18.092], [10.002, 6.594, 17.43], [5.244, 4.119, 14.731], [9.742, 9.949, 11.38], [3.053, 2.12, 17.656], [1.875, 6.441, 13.901], [6.804, 3.878, 13.24], [5.192, 10.332, 10.536], [1.213, 1.238, 10.601], [9.81, 3.144, 15.726], [0.565, 9.158, 14.65], [6.465, 1.589, 13.211], [5.233, 9.713, 12.732], [6.139, 5.498, 16.789], [8.308, 5.832, 16.143], [4.718, 2.218, 15.928], [7.928, 6.719, 11.908]]}, "notes_on_the_results": {"known_limit": "Where our DFT code holds a lanthanide's 4f shell in the core, it uses pslibrary's PAW files with an added f projector. That projector was set by agreement with VASP, so a repeat in VASP isn't wholly independent. "}, "run_times": ["melt and quench of 2 cells with the learned potential PET-MAD, 64 runs (158 atoms): 2,491 to 6,196 s each on 4 vCPUs (AMD EPYC, Intel Xeon).", "r²SCAN relaxation in our DFT code, 127 runs (158 atoms): 100 to 1,220 s each on 16 vCPUs (AMD EPYC, Intel Xeon).", "HSE06 single point in our DFT code, 4 runs (158 atoms): 748 to 918 s each on 16 vCPUs (Intel Xeon)."]}